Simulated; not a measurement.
{"formula": "Rb2MnZrS4", "space_group": "Fddd", "property": "electric field gradients and quadrupole couplings", "method": {"name": "r²SCAN+rVV10", "program": "dft", "known_error": "In our tests on 74 crystals, none a known magnet or with a U, 83 quadrupole couplings lay typically 10% from the measured ones, but small ones can be far off, and in four salts with nearly degenerate d orbitals Fe's Mössbauer splittings were mostly 1.6 to 3 times too large."}, "notes": ["The gradients are for atoms at rest. Vzz is the tensor's principal value of largest size. A coupling is the size of eQVzz/h, for the isotope's tabulated quadrupole moment Q (Stone, IAEA, INDC(NDS)-0833, 2021).", "The gradients are those of the magnetic state, whose order, uneven filling of the orbitals or slight distortion can give a site a gradient or an asymmetry that the structure's symmetry forbids. Where it makes a site's atoms differ, the largest is given. An NQR line leaves out the hyperfine field of that order, which would split it.", "The remaining notes are on the crystal's structure and ground state.", "Without a U, the gap in r²SCAN+rVV10 of a compound with moments on an open d shell can be several times too narrow.", "r²SCAN+rVV10 can choose the wrong magnetic order, or give one to a crystal that really has none."], "structure": {"origin_choice": 2, "cell": {"a": 6.042, "b": 13.548, "c": 23.691}, "sites": [["Rb", "16g", 0.125, 0.125, 0.4462], ["Mn", "8a", 0.125, 0.125, 0.125], ["Zr", "8b", 0.125, 0.125, 0.625], ["S", "32h", 0.1265, 0.2747, 0.3206]], "relaxed_in": "r²SCAN+rVV10", "starting_structure": "a calculated one from the Alexandria database"}, "values": {"sites": {"Rb": {"Vzz_1e21_V_per_m2": 2.81, "asymmetry": 0.05, "isotope": "87Rb", "quadrupole_coupling_size_MHz": 9.08, "highest_NQR_line_MHz": 4.54}, "Mn": {"Vzz_1e21_V_per_m2": -3.5, "asymmetry": 0.16, "Vzz_axis": "along a", "isotope": "55Mn", "quadrupole_coupling_size_MHz": 27.9, "highest_NQR_line_MHz": 8.32}, "Zr": {"Vzz_1e21_V_per_m2": -5.87, "asymmetry": 0.73, "isotope": "91Zr", "quadrupole_coupling_size_MHz": 25.0, "highest_NQR_line_MHz": 6.91}, "S": {"Vzz_1e21_V_per_m2": 3.6, "asymmetry": 0.79, "isotope": "33S", "quadrupole_coupling_size_MHz": 6.04, "highest_NQR_line_MHz": 3.32}}}, "ground_state": {"method": "r²SCAN+rVV10", "program": "dft", "energy_above_hull_meV_per_atom": 112, "magnetic_order": "antiferromagnetic"}, "notes_on_the_results": {"notes": ["By Löwdin's projections, Mn's d orbitals hold 5.37 electrons, and dxy + dx²−y² − (dxz + dyz)/2 − dz² is −0.06, with z along the axis of Vzz. These counts move charge from anions to cations, so they compare only between sites with like neighbours, and to about 0.03 electron. A positive imbalance makes Vzz more positive, but uneven p orbitals, which aren't counted, often outweigh it."]}, "run_times": {"this_property": ["r²SCAN+rVV10 single point with electric field gradients (32 atoms, 48 k-points, spin-polarised): 1.9 min on 16 vCPUs (Intel Xeon).", "r²SCAN+rVV10 single point (32 atoms, 48 k-points, spin-polarised): 82 s on 16 vCPUs (Intel Xeon).", "Together these used 53 vCPU-minutes."]}}